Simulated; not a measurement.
{"formula": "BaSc2Sn2O", "space_group": "P4/mmm", "property": "Mössbauer parameters", "of": {"nucleus": "119Sn"}, "method": {"name": "r²SCAN", "program": "dft", "known_error": "In our tests its isomer shifts missed 27 measured ones by 0.12 mm/s on average, and its splittings were typically a quarter off, and too large for tin(II)."}, "notes": ["The parameters are for atoms at rest. Velocities are for the γ ray of 23.87 keV. The splitting has the sign of eQVzz, for the excited level's tabulated quadrupole moment Q of −132 mb (Stone, IAEA, INDC(NDS)-0833, 2021).", "The isomer shift is against CaSnO₃ or SnO₂, from the density at the nucleus by a straight line that is fitted to the measured shifts of 27 sites. How well it ranks similar crystals hasn't been tested.", "Spin–orbit coupling is left out, which can move the gradients at and beside Sn. In our tests it moved some heavy elements' by next to nothing, and Bi's in Bi₂Se₃ by over half."], "structure": {"cell": {"a": 4.589, "c": 6.738}, "sites": [["Ba", "1a", 0, 0, 0], ["Sc", "2e", 0, 0.5, 0.5], ["Sn", "2h", 0.5, 0.5, 0.2177], ["O", "1b", 0, 0, 0.5]], "relaxed_in": "r²SCAN", "starting_structure": "a calculated one from the Alexandria database"}, "values": {"sites": {"Sn": {"isomer_shift_mm_per_s": 1.88, "quadrupole_splitting_mm_per_s": -1.77, "Vzz_1e21_V_per_m2": 21.4, "asymmetry": 0, "Vzz_axis": "along c (towards a neighbouring Sn)"}}}, "ground_state": {"method": "r²SCAN", "program": "dft", "energy_above_hull_meV_per_atom": 91, "magnetic_order": "none"}, "notes_on_the_results": {"notes": ["By Löwdin's projections, Sn's valence shell holds 1.37 s and 3.21 p electrons, of which the p orbital along the axis of Vzz holds 0.88 electrons, and the two across it 1.16 each on average. These counts move charge from anions to cations, so they compare only between sites with like neighbours, and to about 0.03 electron. In our tests such counts followed large changes of a gradient, but not always those of about 10%. In a few test crystals an s electron was worth about +3.6 mm/s of shift, and a p electron −0.4."]}, "run_times": {"this_property": ["r²SCAN single point with electric field gradients (6 atoms, 2,704 k-points): 11 s on 16 vCPUs (AMD EPYC).", "r²SCAN single point with electric field gradients (6 atoms, 1,372 k-points): 28 s on 4 vCPUs (Intel Xeon).", "r²SCAN single point (6 atoms, 640 k-points): 19 s on 4 vCPUs (Intel Xeon).", "Together these used 6.1 vCPU-minutes."]}}